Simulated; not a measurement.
{"formula": "C2H5IN6PbS", "space_group": "P2_1/c", "property": "spin–orbit splittings at the band edges", "method": {"name": "r²SCAN with spin–orbit coupling", "program": "dft", "known_error": "In our tests on 11 semiconductors with no atom heavier than tellurium, r²SCAN's split-off energies were typically 5% under the measured ones (in Carrier and Wei, arXiv:cond-mat/0403409), while its gaps are usually too narrow, and its spin splittings have had only one test against measurement (Sakano et al., arXiv:1205.3005)."}, "notes": ["The bands, and so the gap, were made self-consistent with spin–orbit coupling, with no atom moved.", "The crystal has an inversion, which with time reversal keeps every level twofold, so no band's spins are split.", "Coordinates of k are in the reciprocal axes of the conventional cell.", "The remaining notes are on the crystal's structure and ground state.", "Without spin–orbit coupling, the gap in r²SCAN+rVV10 of a halide of Tl or Pb is typically about 10% too narrow.", "With spin–orbit coupling a gap in r²SCAN+rVV10 is usually too narrow, so it needn't be nearer the real one than the gap without."], "caution": "The crystal's structure or ground state is in some doubt; see the notes after the results.", "structure": {"cell": {"a": 10.174, "b": 11.597, "c": 7.673, "beta": 106.68}, "sites": [["Pb", "4e", 0.1493, 0.159, 0.4263], ["C", "4e", 0.1056, 0.7373, 0.9229], ["C", "4e", 0.2493, 0.6076, 0.8789], ["N", "4e", 0.0604, 0.6343, 0.9523], ["N", "4e", 0.1522, 0.5523, 0.9271], ["N", "4e", 0.2257, 0.7223, 0.8753], ["N", "4e", 0.3054, 0.6959, 0.3191], ["N", "4e", 0.3544, 0.0589, 0.3151], ["N", "4e", 0.3639, 0.5611, 0.8506], ["H", "4e", 0.3386, 0.0734, 0.1789], ["H", "4e", 0.2433, 0.6268, 0.2719], ["H", "4e", 0.3812, 0.6681, 0.4304], ["H", "4e", 0.4457, 0.0951, 0.3837], ["H", "4e", 0.412, 0.6094, 0.7756], ["S", "4e", 0.032, 0.6315, 0.436], ["I", "4e", 0.3623, 0.1225, 0.8366]], "relaxed_in": "r²SCAN+rVV10", "starting_structure": "a measured one from the Crystallography Open Database"}, "values": {"r²SCAN_gap_without_the_coupling_eV": 3.33, "r²SCAN_gap_with_the_coupling_eV": 2.94, "valence_top_at": "Γ", "conduction_bottom_at": "near k = (0.42, 0, −0.13)", "valence_spin_splitting_meV": 0, "valence_spin_splitting_coefficient_α_eV_Å": 0, "conduction_spin_splitting_meV": 0, "conduction_spin_splitting_coefficient_α_eV_Å": 0}, "ground_state": {"method": "r²SCAN+rVV10", "program": "dft", "energy_above_hull_meV_per_atom": 256, "magnetic_order": "none"}, "notes_on_the_results": {"notes": ["Without the coupling, neither edge is a threefold level that lies clear of the other bands, so no split-off energy is given.", "The remaining notes are on the crystal's structure and ground state.", "The ground state's band edges weren't searched for again with spin–orbit coupling, so its gap with that may be too wide."]}, "run_times": {"this_property": ["r²SCAN single point, 2 runs (64 atoms): 8 s (12 k-points) and 22 s (48 k-points) on 16 vCPUs (AMD EPYC).", "r²SCAN single point with band energies, 4 runs (64 atoms, 12 k-points): from 13 s (bands at 10 k-points) to 38 s (bands at 59 k-points) on 16 vCPUs (AMD EPYC), summing to 95 s.", "r²SCAN+SOC single point with band energies (64 atoms, 12 k-points, with a search for the band edges over many further k-points): 47 s on 16 vCPUs (AMD EPYC).", "Together these used 46 vCPU-minutes."]}}